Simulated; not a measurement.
{"formula": "Rb2Au2Pb", "space_group": "C2/c", "property": "relaxed structure and formation energy", "method": {"name": "r²SCAN", "program": "dft", "known_error": "On alloys and other crystals with few anions or none in our tests, it missed measured formation enthalpies by 0.05 eV per atom and volumes by 1.5% on average. Its competing phases and elements may have used any of our builds. Put on one zero, their energies agreed within 0.13 meV per atom in nine of ten, but about one magnetic run in fifty ended in another state."}, "notes": ["A learned potential took the relaxation's first steps, and DFT finished it. No distortion of lower symmetry was looked for, except any that an order of spins or orbitals brings, so the crystal may be unstable against one.", "The values with spin–orbit coupling rest on a further run, with no atom moved. All the others leave it out. In our tests on four compounds of Pb, formation energies lay 0.12 eV per atom below measured enthalpies on average without the coupling, and 0.03 below with it.", "The hull is built from a list of measured and predicted phases of these elements, in the same method. Most of those were relaxed by a learned potential and then loosely by DFT, which in a few left the potential's cell as it was.", "In our tests the cohesive energies of 22 transition metals missed by 0.4 eV per atom on average, and a compound carries its elements' errors in proportion.", "Without spin–orbit coupling, which lowers free atoms of Tl, Pb, Bi and Po, the cohesive energy is too high.", "The states at the Fermi level are averaged over about 0.1 eV.", "The formation energy is relative to bcc Rb, fcc Au and fcc Pb.", "Our list of phases has no other structure of this formula, so none was compared."], "structure": {"cell": {"a": 11.501, "b": 7.083, "c": 8.321, "beta": 100.62}, "sites": [["Rb", "8f", 0.1452, 0.1275, 0.1303], ["Au", "8f", 0.1426, 0.3495, 0.4964], ["Pb", "4e", 0, 0.5843, 0.25]], "relaxed_in": "r²SCAN", "before_relaxation": {"source": "a calculated one from the Alexandria database", "space_group": "C2/c", "cell": {"a": 11.664, "b": 7.14, "c": 8.471, "beta": 100.31}, "sites": [["Rb", "8f", 0.1462, 0.1264, 0.1343], ["Au", "8f", 0.1421, 0.3498, 0.4968], ["Pb", "4e", 0, 0.5854, 0.25]]}}, "values": {"formation_energy_eV_per_atom": -0.308, "energy_above_hull_meV_per_atom": 43, "cohesive_energy_eV_per_atom": 2.54, "band_gap_eV": 0.0, "states_at_fermi_level_per_eV_per_atom": 0.21, "unenhanced_sommerfeld_coefficient_mJ_per_K2_per_mol_of_atoms": 0.5, "density_g_per_cm3": 7.7, "volume_Å3_per_atom": 33.31, "magnetic_order": "none", "formation_energy_with_spin_orbit_eV_per_atom": -0.288, "band_gap_with_spin_orbit_eV": 0.0, "states_at_fermi_level_with_spin_orbit_per_eV_per_atom": 0.25, "dimensions_of_bonding": 3, "is_polar": false, "nearest_neighbours_Å": {"Au–Au": 2.83, "Au–Pb": 2.9, "Rb–Au": 3.43}, "neighbours": {"Rb": "6 Au at 3.43 to 3.87 Å, 4 Pb at 3.86 to 4.38 Å and 3 Rb (1 at 3.93, 1 at 4.06 and 1 at 4.19 Å)", "Au": "1 Au at 2.83 Å, 2 Pb at 2.90 and 2.94 Å and 6 Rb at 3.43 to 3.87 Å", "Pb": "4 Au (2 at 2.90 and 2 at 2.94 Å), 8 Rb at 3.86 to 4.38 Å and 2 Pb at 4.33 Å"}, "lowest_mixture_of_other_formulas": [{"formula": "Rb2Au3", "space_group": "Immm", "share_of_atoms": 0.6, "formation_energy_eV_per_atom": -0.341, "structure_is_from": "the Materials Project"}, {"formula": "Rb3AuPb4", "space_group": "Pmmn", "share_of_atoms": 0.32, "formation_energy_eV_per_atom": -0.367, "structure_is_from": "the Materials Project"}, {"formula": "RbPb", "space_group": "I4_1/acd", "share_of_atoms": 0.08, "formation_energy_eV_per_atom": -0.366, "structure_is_from": "the Materials Project"}], "energy_above_that_mixture_meV_per_atom": 43}, "notes_on_the_results": {"notes": ["The relaxed crystal is itself among the listed phases, one from Alexandria.", "No lower state came from starting with parallel or opposed spins.", "Its electrons could fill whole bands, but these overlap the next by at least 0.81 eV."]}, "run_times": {"relaxation_and_ground_state": ["The learned potential PET-MAD, first guess at the structure, which DFT may not use (10 atoms): 13 s on 4 vCPUs (AMD EPYC).", "r²SCAN single point, 4 runs (10 atoms): from 20 s (108 k-points, light settings) to 29 s (144 k-points, light settings) on 4 vCPUs (Intel Xeon), summing to 1.7 min.", "r²SCAN single point, 9 runs: from 8 s (10 atoms, 108 k-points, spin-polarised, light settings) to 55 s (20 atoms, 72 k-points, spin-polarised, light settings) on 16 vCPUs, summing to 3.8 min.", "r²SCAN relaxation (10 atoms, 128 k-points, 5 steps): 24 s on 16 vCPUs (Intel Xeon).", "r²SCAN single point with band energies, 3 runs (10 atoms, 144 k-points): from 10 s (bands at 30 k-points) to 13 s (bands at 29 k-points) on 16 vCPUs (Intel Xeon), summing to 35 s.", "r²SCAN single point with density of states (10 atoms, 75 k-points, 600-point k-mesh for the density of states): 16 s on 16 vCPUs (Intel Xeon).", "r²SCAN+SOC single point with density of states (10 atoms, 75 k-points, 600-point k-mesh for the density of states): 69 s on 16 vCPUs (Intel Xeon).", "Together these used 1.8 vCPU-hours."]}}